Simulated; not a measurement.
{"formula": "MnO", "space_group": "Fm-3m", "property": "sound speeds, the Debye temperature, and rough estimates of the thermal conductivity", "method": {"name": "Christoffel's equation for sound, starting from the crystal as relaxed in r²SCAN", "program": "dft", "run_in": "r²SCAN", "by_quantity": ["Debye temperature, longitudinal speed of sound, transverse speed of sound: r²SCAN, from the elastic constants"], "in_general": "The elastic constants, from strained cells in the ground state's own method, give the speeds and the Debye temperature. Cahill's model gives the conductivity of a glass, and Slack's formula a rough one for the crystal, with no scattering calculated and the anharmonicity guessed from Poisson's ratio. In our test on 51 measured crystals, with r²SCAN's elastic constants, Slack's was typically off by a factor of 2.6, either way. The ground state's own program gives the stresses. Our own scripts fit the elastic constants to them, and apply the published formulas."}, "values": {"longitudinal_sound_speed_of_a_polycrystal_in_km/s": 6.72, "shear_sound_speed_of_a_polycrystal_in_km/s": 3.36, "Debye_mean_of_the_sound_speeds_in_km/s": 3.76, "highest_sound_speed_in_any_direction_in_km/s": 6.92, "lowest_sound_speed_in_any_direction_in_km/s": 2.97, "acoustic_impedance_of_a_polycrystal_in_MRayl": 36.8, "Debye_temperature_from_the_elastic_constants_in_K": 507, "least_lattice_thermal_conductivity_at_300_K_by_Cahill's_model_in_W/(m_K)": 1.25, "lattice_thermal_conductivity_at_300_K_by_Slack's_formula_in_W/(m_K)": 16.2}, "structure": {"cell": {"a": 4.414}, "sites": [["Mn", "4a", 0, 0, 0], ["O", "4b", 0.5, 0.5, 0.5]], "relaxed_in": "r²SCAN", "starting_structure": "a measured one from the Crystallography Open Database"}, "notes_on_the_results": {"notes": ["Sound, from the elastic constants by the DFT code's r²SCAN: in a polycrystal 6.72 km/s lengthwise and 3.36 in shear, from a bulk modulus of 165 GPa, a shear modulus of 61.8 GPa and a density of 5.48 g/cm³. Its acoustic impedance is 36.8 MRayl.", "The three waves' speeds in km/s are 6.47, 3.64 and 3.64 along a. Over all directions they range from 2.97 to 6.92.", "Debye temperature: 507 K, from a mean speed of 3.76 km/s, which is over the single crystal's directions and weights the slowest waves most.", "Cahill's model gives 1.25 W/(m K) at 300 K for the conductivity that its lattice would have as a glass, which is roughly the least that it could have.", "Slack's formula gives 16 W/(m K) at 300 K, for 2 atoms in the primitive cell and a Grüneisen parameter of 2.00, which is only guessed from Poisson's ratio, 0.33. No scattering of phonons was calculated."]}, "run_times": {"this_calculation": ["r²SCAN relaxation in a fixed cell for the elastic constants, 4 runs (4 atoms, 500 k-points, spin-polarised, 1 step): 3 to 9 s each on 16 vCPUs, summing to 22 s.", "r²SCAN relaxation in a fixed cell for the elastic constants (4 atoms, 500 k-points, spin-polarised, 1 step): 4 s on 4 vCPUs (Intel Xeon).", "Together these used 6.1 vCPU-minutes."]}}